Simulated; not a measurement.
{"formula": "GaAlSb2", "space_group": "I-42d", "property": "barrier to an ion's migration", "of": {"ion": "Al", "charge": 3, "mechanism": "vacancy", "path": "the easiest"}, "method": {"name": "HSE06 in a supercell, on paths from nudged elastic bands in the learned potential PET-MAD", "program": "The DFT code, with UPET 0.3.1 and ASE 3.30 for the paths", "known_error": "In our tests on 21 barriers of charged defects in insulators, nearly all of them vacancies, HSE06 missed the measured one by 0.16 eV on average and was too low in 17, where r²SCAN missed by 0.13 eV; none of those had a charge of over 2, for which supercells err more."}, "notes": ["The barrier is the least energy, above the lowest form of one isolated vacancy, at which the hops that were found join into an endless path. The energy to make the vacancy, its binding to other defects, and zero-point motion are left out.", "The potential's own figures and the size corrections come from structures that the learned potential PET-MAD relaxed and DFT didn't. The potential was trained on r²SCAN, and has no notion of charge.", "Each energy has its own size correction, for the strain between the defect and its periodic copies, which the potential finds in a cell of 320 atoms. By a sum over point charges, the charge's interaction with its copies makes the barrier too high by about 1.0 eV divided by the static permittivity, which wasn't calculated.", "HSE06 samples the supercell's whole zone with one special k-point.", "The search follows a limited number of forms and hops, and can miss a lower path.", "Fixed settings of the search for hops, unless a run says otherwise: BFGS relaxes the defect's forms to 0.015 eV/Å or for 150 steps, whichever comes first. Each hop is first relaxed halfway along, in up to 5 of the roomiest ways past the atoms in between. Only hops that may bear on a barrier, and a few more, get a band, by one of those ways. Another way gets one only if its middle lies below that band's top, so a lower way can be missed. A band starts with 5 to 9 images between its ends, and has springs of 1 eV/Å² and the improved tangent. FIRE moves it to 0.3 eV/Å or for 25 steps, and then, with its top image climbing and looser limits for the others, to 0.04 eV/Å or for 80 steps. A band that passes a resting place is split there. A top image that hasn't settled is then moved on its own, by BFGS. A hop is given up if its ends relax to other places, if over 0.12 eV/Å is left on its top image, or if an atom jumps over 2.2 Å between images. In a larger cell BFGS relaxes each form and saddle to 0.01 eV/Å or for 110 steps, with a saddle kept from moving along its band. Any band still running 120 minutes into the search is stopped, and so is any relaxation at 180 minutes.", "Fixed settings of DFT's correction of a hop: it takes up to 10 quasi-Newton steps, which start from the potential's force constants and move no atom over 0.2 Å. They end once the next is predicted to change the energy by under 0.02 eV, or 0.06 after the last that is allowed, and that change is added. A saddle whose first forces reach 0.15 eV/Å (rms) is also tested by a step off it, if any step is left. HSE06 takes its own such steps after the semilocal functional's, from that one's geometry and force constants wherever it has settled the cell.", "The values leave out spin–orbit coupling.", "The remaining notes are on the crystal's structure and ground state.", "Without spin–orbit coupling, a narrow gap in r²SCAN+rVV10 of a compound of Sb, Te, Hg or Tl can be too wide as well as too narrow.", "With spin–orbit coupling a gap in r²SCAN+rVV10 is usually too narrow, so it needn't be nearer the real one than the gap without."], "caution": "Some of these results are doubtful; see the notes after them.", "values": {"barrier_eV": 1.78, "path_crosses_the_crystal": "in all three directions", "hops_calculated_in_DFT": [{"between": "two Al sites", "length_Å": 4.33, "direction": "along ⟨201⟩", "saddle_above_the_lowest_form_eV": 1.78}], "neighbours_of_the_moving_ion": {"at_the_limiting_saddle": "3 Sb at 2.55 to 2.72 Å, 1 more Sb at 3.39 Å and 2 Ga at 3.53 to 3.63 Å", "nearest_other_atom_there": "Sb at 3.53 Å", "nearest_Sb_there_had_they_not_moved": "2.27 to 2.79 Å", "nearest_Sb_when_it_is_on_its_lattice_site": "4 at 2.66 Å"}, "size_correction_in_the_barrier_eV": 0.03, "by_the_learned_potential_alone": {"barrier_eV": 1.49, "energies_along_the_limiting_hop_without_size_correction_eV": [0.0, 0.27, 1.05, 1.45, 1.39, 1.33, 1.35, 1.19, 0.68, 0.17, 0.0], "limiting_hop_bows_by_Å": 0.9}}, "structure": {"cell": {"a": 6.141, "c": 12.228}, "sites": [["Ga", "4a", 0, 0, 0], ["Al", "4b", 0, 0, 0.5], ["Sb", "8d", 0.2476, 0.25, 0.125]], "relaxed_in": "r²SCAN+rVV10", "starting_structure": "a calculated one from the Alexandria database"}, "ground_state": {"method": "r²SCAN+rVV10", "program": "dft", "energy_above_hull_meV_per_atom": 3, "magnetic_order": "none"}, "notes_on_the_results": {"notes": ["The supercell has 64 atoms and repeats every 12.3 Å, with the crystal's lattice held. The vacancy is made by removing Al³⁺, against a uniform background charge, so no polaron goes with it. A real vacancy may take a lower charge than that. The lattice is r²SCAN+rVV10's, and HSE06's own could give another barrier. Nothing is added to HSE06 for the dispersion forces that the ground state's method has. The potential has no notion of charge, so its own energies may be those of another charge.", "For comparison, r²SCAN+rVV10 by the DFT code puts the limiting saddle 1.75 eV above the same form of the vacancy, with the same correction for the cell's size, where HSE06 has 1.78.", "On the vacancy and the saddle as r²SCAN+rVV10 had relaxed them, HSE06 found forces of 0.05 and 0.04 eV/Å (rms), for which the change from relaxing, under 0.02 eV, was only estimated.", "Of 2 candidate hops, the potential has a finished band for 1. Those with no finished band include one of 6.14 Å along a, whose roughly relaxed middle lies at 2.81 eV.", "In the supercell the potential has 1.45 eV for the saddle that limits its own easiest path, and on the same structures, with no atom moved, a second potential, PET-OMat, has 1.27 eV."]}, "run_times": {"this_property": ["HSE06 single point, 3 runs: from 10 s (8 atoms, 3×3×3 k-mesh) to 1.8 min (63 atoms, 1 k-point, charged cell) on 16 vCPUs (AMD EPYC), summing to 3.4 min.", "r²SCAN+rVV10 single point, 7 runs: from 6 s (8 atoms, 3×3×3 k-mesh) to 38 s (63 atoms, 1 k-point, charged cell) on 4 vCPUs (AMD EPYC), summing to 3.5 min.", "The learned potential PET-MAD, relaxations and nudged elastic bands for a vacancy's hops, then single points of the smaller cell in PET-OMat (63 atoms, at least 1 path, minima and saddles relaxed again with 319 atoms): 86 s on 16 vCPUs (AMD EPYC).", "The learned potential PET-MAD, finite-difference Hessian to precondition DFT's steps, 2 runs (63 atoms): 59 to 63 s each on 4 vCPUs (AMD EPYC).", "Together these used 1.7 vCPU-hours."]}}